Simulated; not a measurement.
{"material": "amorphous Al₃₉B₂₂Ca₂₀Si₁₉ oxide", "family": "silicate glasses and oxynitrides", "design": {"base": "Al", "second": "Si", "second_percent": 19, "third": "Ca", "third_percent": 20, "fourth": "B", "fourth_percent": 22, "nitrogen": 0}, "nominal_atomic_percent": {"Al": 15.63, "B": 8.82, "Ca": 8.02, "O": 59.92, "Si": 7.62}, "method": "The learned potential PET-MAD-S 1.6 cooled 6 melts of about 98 atoms (starting temperature 3300 to 4400 K) at 91 to 120 K/ps, with its pressure corrected to DFT's, to 45% of their starting temperature, and then to 300 K in a few ps. r²SCAN+rVV10 then relaxed each glass's atoms and volume at 0 K. Springs kept the hot anions from pairing. So fast a quench leaves more disorder than a real glass has, and the composition may really crystallise or unmix. VASP then calculated the cells in r²SCAN+rVV10 at one k-point, without spin. A learned potential proposes how the ions follow a strain or a field, and directions in which it slides are pinned. That can leave one cell's modulus a fifth too high. The moduli are Voigt's averages, an upper bound. Neighbours are counted within 1.32 times the cation's usual distance to its three nearest anions, and their means are over the cations. The mean bond length averages each kind of bond's median. The formation energy is from the elements' crystals and molecules, with no correction. The electrons' responses are plain r²SCAN's. The spectrum is of independent electrons on a finer mesh, with the empty bands raised by HSE06's shift. Tauc's line is fitted where α is 30,000 to 200,000 per cm, and no gap is given where it ends well below the cells' lowest transitions. The index is at 633 nm, from ε∞ in a finite field, with that spectrum's dispersion.", "check_against_measurements": {"summary": "Against measurements on dense films and bulk glasses of oxides and oxynitrides, this method's mean error, and its root-mean-square error in a change, were: density 1% low and 5% (45 cases); Young's modulus 18% low and 21% (29 cases); index 1% high and 3% (34 cases); dielectric constant κ 3% low and 37% (76 cases); Tauc gap 13% low and 23% (31 cases, and 1 with no value). Over amorphous materials of all sorts, they were 1% high and 2% for 50 bond lengths, and 1% high and 13% for 53 coordination numbers. No formation energy or thermal conductivity was compared.", "properties": {"density": {"bar": "met", "least_change_taken_as_resolved": "12%"}, "Young's modulus": {"bar": "missed, with an error in a change of 21% (23% among films), against a bar of 11% and 64% for predicting no change", "least_change_taken_as_resolved": "26%"}, "refractive index": {"bar": "missed, with an error in a change of 4.1% among films, against a bar of 3.5% and 19% for predicting no change", "least_change_taken_as_resolved": "7%"}, "dielectric constant κ": {"bar": "missed, with an error in a change of 37% (45% among films), against a bar of 15% and 90% for predicting no change", "least_change_taken_as_resolved": "57%"}, "Tauc gap": {"bar": "missed, with an error in a change of 23%, against a bar of 9% and 39% for predicting no change", "least_change_taken_as_resolved": "26%"}, "mean bond length": {"bar": "missed, with an error in a change of 2.7% among films, against a bar of 2% and 22% for predicting no change", "least_change_taken_as_resolved": "4%"}, "mean coordination number": {"bar": "missed, with an error in a change of 13% (15% among films), against a bar of 10% and 69% for predicting no change", "least_change_taken_as_resolved": "17%"}}}, "density_g_per_cm3": {"mean": 2.709, "standard_error": 0.034, "cells": 6}, "youngs_modulus_gpa": {"mean": 83.468, "standard_error": 5.761, "cells": 5}, "refractive_index": {"mean": 1.61, "standard_error": 0.005, "cells": 4}, "static_dielectric_constant": {"mean": 7.327, "standard_error": 0.136, "cells": 4}, "tauc_gap_ev": {"mean": 6.527, "standard_error": 0.055, "cells": 4}, "mean_coordination": {"mean": 4.435, "standard_error": 0.034, "cells": 6}, "mean_bond_length_angstrom": {"mean": 1.877, "standard_error": 0.005, "cells": 6}, "formation_energy_ev_per_atom": {"mean": -3.077, "standard_error": 0.006, "cells": 6}, "neighbours": {"Al": {"O": {"number": 4.402, "median_distance_angstrom": 1.785}}, "B": {"O": {"number": 3.115, "median_distance_angstrom": 1.381}}, "Ca": {"O": {"number": 6.333, "median_distance_angstrom": 2.41}}, "O": {"Al": {"number": 1.144, "median_distance_angstrom": 1.785}, "B": {"number": 0.458, "median_distance_angstrom": 1.381}, "Ca": {"number": 0.859, "median_distance_angstrom": 2.41}, "Si": {"number": 0.508, "median_distance_angstrom": 1.627}}, "Si": {"O": {"number": 4.0, "median_distance_angstrom": 1.627}}}, "spectrum": {"note": "Near and below the gap it includes the defect states that so fast a quench leaves.", "photon_energy_ev": [5.5, 6.0, 6.5, 7.0, 7.5, 8.0, 8.5, 9.0, 9.5], "epsilon_2": [0.001, 0.011, 0.038, 0.096, 0.257, 0.502, 0.868, 1.353, 1.753]}, "notes_on_the_results": {"remarks": ["Cell 3 gave no elastic constants. They came out unstable, which this method's noise can cause.", "HSE06's highest filled and lowest empty levels at Γ, which may be a defect's, lie 5.16, 5.78, 5.93, 5.52 eV apart in the cells. It puts the six levels on each side of the gap 1.22 eV further apart, on average, than r²SCAN does.", "Tauc's line is fitted to the cells' mean r²SCAN spectrum of independent electrons, raised by that much, where α is 30,000 to 200,000 cm⁻¹. α first reaches 10,000 cm⁻¹ at 6.70 eV and 100,000 cm⁻¹ at 8.00 eV.", "The cells' own indices are 1.621, 1.596, 1.611, 1.612, and those cells' mean density is 2.725 g/cm³."]}, "run_times": ["melt and quench on the learned potential PET-MAD-S 1.6 (with VASP's single points, to correct its pressure), 6 runs (97 to 100 atoms): 5,934 to 7,610 s each on 4 vCPUs (AMD EPYC).", "r²SCAN+rVV10 relaxation in VASP, 6 runs (97 to 100 atoms): 254 to 768 s each on 16 vCPUs (AMD EPYC).", "r²SCAN response to a field in VASP, 4 runs (97 to 100 atoms): 621 to 1,123 s each on 16 vCPUs (AMD EPYC, Intel Xeon).", "r²SCAN+rVV10 force constants in VASP, 4 runs (97 to 100 atoms): 393 to 502 s each on 16 vCPUs (AMD EPYC, Intel Xeon).", "r²SCAN+rVV10 elastic constants in VASP, 5 runs (97 to 100 atoms): 526 to 693 s each on 16 vCPUs (AMD EPYC).", "HSE06 levels in VASP, 4 runs (97 to 100 atoms): 110 to 149 s each on 16 vCPUs (AMD EPYC).", "r²SCAN optical spectrum in VASP, 4 runs (97 to 100 atoms): 405 to 576 s each on 16 vCPUs (AMD EPYC, Intel Xeon).", "r²SCAN+rVV10 elastic constants in VASP, with no result: 554 s on 16 vCPUs (AMD EPYC)."]}